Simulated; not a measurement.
{"formula": "Ti2AgC", "space_group": "R-3m", "property": "orbital make-up of the electronic states", "method": {"name": "r²SCAN, with Löwdin's projections of the states", "program": "our DFT code", "known_error": "In our tests on 61 crystals, our DFT code and VASP agreed within 0.05 eV on a centre and 1 point on a share nine times in ten, but another choice of orbitals often changes a share by 10 to 60% of itself, and typically moves a centre by 0.1 eV, or by 0.3 for an early metal's d and 0.7 for a metal's p."}, "notes": ["Our DFT code projects the states on free atoms' orbitals, made orthogonal by Löwdin's method, and our own script averages over energy, so counts and shares are approximate.", "A shell's centre is the mean energy of the middle 80% of its filled states, over all its element's atoms, and its marks are the means around their 10% and 90% points. Its count includes its share of the bonds, so a formally empty shell has one too.", "Energies are from the Fermi level, and states are counted down to −12 eV, or −17 for Ti 3d and C 2p. A shell may have gaps between its marks, so its centre is a mean and needn't be a level. Weight in a distant band can pull a mark far out, and the centre too.", "Densities of states are of both spins, and are converged to about 5%, except beside narrow peaks and in dips. Those at the Fermi level are averaged over about 0.1 eV, so beside a steep edge they take in its tail.", "The rest of the states lies in shells that aren't named, such as most elements' outer s, or in no orbital, as between the atoms. Most metals' empty p shells aren't projected on, so their neighbours' counts and shares take in part of that weight."], "caution": "The crystal's structure or ground state is in some doubt; see the notes after the results.", "values": {"filled_shells": {"Ti 3d": {"electrons_per_atom": 2.8, "centre_eV": -2.22, "lower_mark_eV": -6.3, "upper_mark_eV": -0.2}, "Ag 4d": {"electrons_per_atom": 9.8, "centre_eV": -4.8, "lower_mark_eV": -5.6, "upper_mark_eV": -3.8}, "C 2p": {"electrons_per_atom": 3.4, "centre_eV": -3.54, "lower_mark_eV": -5.1, "upper_mark_eV": -2.5}}, "states_at_the_fermi_level_per_eV_per_atom": 0.66, "mean_states_per_eV_per_atom_in_ranges_from_the_fermi_level": {"−1.5 to 0 eV": 0.62, "−0.3 to 0 eV": 0.79, "0 to 0.3 eV": 0.66, "0 to 1.5 eV": 0.6}, "shares_at_the_fermi_level_percent": {"Ti 3d": 76, "Ag 4d": 4, "C 2p": 3, "the rest": 18}, "states_at_the_fermi_level_per_eV_per_atom_of_its_element": {"Ti 3d": 1.0, "Ag 4d": 0.097, "C 2p": 0.067}}, "structure": {"cell": {"a": 3.042, "c": 21.157}, "sites": [["Ti", "6c", 0, 0, 0.2213], ["Ag", "3a", 0, 0, 0], ["C", "3b", 0, 0, 0.5]], "relaxed_in": "r²SCAN", "starting_structure": "a calculated one from the Alexandria database"}, "ground_state": {"method": "r²SCAN", "program": "our DFT code", "energy_above_hull_meV_per_atom": 53, "magnetic_order": "ferromagnetic", "kind_of_order_is_decided_in_this_method": false}, "notes_on_the_results": {"notes": ["Within 1.5 eV of the Fermi level the density of states, per eV and atom and averaged over about 0.1 eV, is highest (0.83) at −0.10 eV. It stays above half of that from −1.13 to +0.33 eV. Within 1.5 eV of the Fermi level it is lowest (0.17) at the lower end of that range.", "The remaining notes are on the crystal's structure and ground state.", "The magnetic order is undecided, since the lowest states are too close to rank with confidence. DFT often gives a metal weak moments that the real one lacks, so this one's may not be real."]}, "run_times": {"this_property": ["Our DFT code, r²SCAN single point with density of states (4 atoms, 14×14×14 k-mesh, 25×25×25 k-mesh for the density of states, spin-polarised): 37 s on 16 vCPUs (AMD EPYC)."]}}